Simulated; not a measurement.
{"formula": "LuNb3(PO4)6", "space_group": "R3", "property": "relaxed structure and formation energy", "method": {"name": "r²SCAN", "program": "dft", "known_error": "On oxides and halides in our tests, it missed measured formation enthalpies by 0.07 eV per atom and volumes by 1% on average. Its competing phases and elements may have used any of our builds. Put on one zero, their energies agreed within 0.13 meV per atom in nine of ten, but about one magnetic run in fifty ended in another state."}, "notes": ["A learned potential took the relaxation's first steps, and DFT finished it. No distortion of lower symmetry was looked for, except any that an order of spins or orbitals brings, so the crystal may be unstable against one.", "The hull is built from a list of measured and predicted phases of these elements, in the same method. Most of those were relaxed by a learned potential and then loosely by DFT, which in a few left the potential's cell as it was.", "In our tests the cohesive energies of 22 transition metals missed by 0.4 eV per atom on average, and a compound carries its elements' errors in proportion.", "A label such as Nb1 counts that element's sites, in the structure's order.", "Our list of phases has no other structure of this formula, so none was compared.", "In a wide-gap oxide of Ti, V, Nb, Ta, Mo or W, the gap in r²SCAN is typically 0 to 15% below the measured edge of absorption, by our tests."], "values": {"formation_energy_eV_per_atom": -2.719, "energy_above_hull_meV_per_atom": 0, "cohesive_energy_eV_per_atom": 6.02, "band_gap_eV": 3.45, "gap_is_direct": true, "least_direct_gap_eV": 3.45, "density_g_per_cm3": 3.43, "volume_Å3_per_atom": 14.58, "magnetic_order": "none", "dimensions_of_bonding": 3, "is_polar": true, "nearest_neighbours_Å": {"P–O": 1.49, "Nb–O": 1.94, "Lu–O": 2.16}, "neighbours": {"Lu": "6 O (3 at 2.16 and 3 at 2.19 Å) [LuO₆ octahedron, angles 87 to 96°]", "Nb1, Nb2 and Nb3": "6 O at 1.94 to 2.01 Å [NbO₆ octahedron, angles 86 to 96°]", "P1 and P2": "4 O at 1.49 to 1.56 Å", "O1, O2, O4, O6, O7 and O8": "1 P at 1.53 to 1.56 Å and 1 Nb at 1.94 to 2.01 Å (P–O–Nb 150 to 161°)", "O3 and O5": "1 P at 1.49 Å and 1 Lu at 2.16 to 2.19 Å"}, "lowest_mixture_of_other_formulas": [{"formula": "NbO(PO4)", "space_group": "P2_1/c", "share_of_atoms": 0.618, "formation_energy_eV_per_atom": -2.694, "structure_is_from": "the Materials Project"}, {"formula": "LuP3O9", "space_group": "P2_1/m", "share_of_atoms": 0.382, "formation_energy_eV_per_atom": -2.719, "structure_is_from": "the Materials Project"}], "energy_above_that_mixture_meV_per_atom": -16}, "structure": {"cell": {"a": 8.76, "c": 22.382}, "sites": [["Lu", "3a", 0, 0, 0.0002], ["Nb", "3a", 0, 0, 0.221], ["Nb", "3a", 0, 0, 0.5028], ["Nb", "3a", 0, 0, 0.7208], ["P", "9b", 0.0488, 0.3818, 0.7789], ["P", "9b", 0.066, 0.6825, 0.2789], ["O", "9b", 0.0079, 0.1945, 0.4577], ["O", "9b", 0.0277, 0.8361, 0.2719], ["O", "9b", 0.0536, 0.2203, 0.0593], ["O", "9b", 0.0516, 0.2073, 0.7688], ["O", "9b", 0.1573, 0.7242, 0.617], ["O", "9b", 0.1594, 0.4705, 0.8355], ["O", "9b", 0.1678, 0.6884, 0.2225], ["O", "9b", 0.1873, 0.724, 0.3339]], "relaxed_in": "r²SCAN", "before_relaxation": {"source": "a guess, made by putting other elements into another crystal's structure, and relaxing or resizing it with learned potentials", "space_group": "R3", "cell": {"a": 8.77, "c": 22.298}, "sites": [["Lu", "3a", 0, 0, 0], ["Nb", "3a", 0, 0, 0.2214], ["Nb", "3a", 0, 0, 0.5023], ["Nb", "3a", 0, 0, 0.7215], ["P", "9b", 0.0488, 0.3813, 0.7789], ["P", "9b", 0.0655, 0.682, 0.2786], ["O", "9b", 0.0074, 0.1939, 0.4568], ["O", "9b", 0.034, 0.8399, 0.2721], ["O", "9b", 0.0495, 0.2186, 0.0587], ["O", "9b", 0.0509, 0.2064, 0.7697], ["O", "9b", 0.1544, 0.7172, 0.616], ["O", "9b", 0.1584, 0.4711, 0.8356], ["O", "9b", 0.166, 0.6848, 0.222], ["O", "9b", 0.1851, 0.7192, 0.3339]]}}, "notes_on_the_results": {"notes": ["Through its 6 O, Lu shares corners with 6 P. Through its 6 O, each Nb shares corners with 6 P. Through its 4 O, each P shares corners with 1 Lu and 3 Nb.", "The formation energy is relative to hcp Lu (ferromagnetic in r²SCAN, unlike the real metal; the moments lower that metal by about 25 meV per Lu atom), bcc Nb, black P (measured enthalpies usually start from red P or else from white P, which lies higher) and O₂ molecules.", "The LuP₃O₉ in the mixture lies 7 meV per atom below a measured form, which is in space group Cc (COD 4307096).", "The relaxed crystal is itself among the listed phases, one built by analogy with a form of TiNb₃P₆O₂₄.", "No moments survive from a start with parallel spins.", "The band gap is direct, at the zone-boundary point k = (0, 0, 1.5). Here k is in the reciprocal axes of the conventional cell."]}, "run_times": {"relaxation_and_ground_state": ["The learned potential PET-MAD, first guess at the structure, which DFT may not use (34 atoms): 27 s on 4 vCPUs (AMD EPYC).", "r²SCAN single point, 2 runs (34 atoms): 6 s (25 k-points, spin-polarised) and 10 s (98 k-points) on 16 vCPUs (AMD EPYC).", "r²SCAN relaxation (34 atoms, 25 k-points, 6 steps): 9 s on 16 vCPUs (AMD EPYC).", "r²SCAN single point with band energies, 3 runs (34 atoms, 25 k-points): from 15 s (bands at 43 k-points) to 20 s (bands at 7 k-points) on 16 vCPUs, summing to 52 s.", "Together these used 22 vCPU-minutes."]}}